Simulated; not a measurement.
{"formula": "ScF3", "space_group": "Pm-3m", "property": "the electronic and static permittivities, Born charges and optical vibrations at Γ", "method": {"name": "the dielectric response, starting from the crystal as relaxed in HSE06+D3", "program": "our DFT code", "run_in": "HSE06+D3", "as_run": ["Our DFT code calculated the response to a field and the vibrations at Γ by perturbation theory in HSE06+D3, for the relaxed crystal."], "by_quantity": ["birefringence: HSE06+D3, of the electrons alone, at long wavelengths; in size", "refractive index: HSE06+D3, of the electrons alone, at long wavelengths"], "in_general": "Perturbation theory gives the electronic permittivity and, except in most magnets, the Born charges. Where it can't take the ground state's functional, another stands in. Harmonic vibrations give the ions' part. Against measurements, r²SCAN's electronic permittivity was typically 5% off (HSE06's 2%), at worst 31% high or 66% low, and the top frequency 3%. Across 120 crystals, r²SCAN's static permittivity was typically 4% off below 20, and 21% above. Our DFT code gives the electrons' response and force constants. A repeat uses VASP. Our own scripts take slopes where runs give only forces or Berry phases, impose symmetry and sum rules, find the modes, and apply Gonze and Lee's formulas."}, "notes": ["Our DFT code calculated the response to a field and the vibrations at Γ by perturbation theory in HSE06+D3, for the relaxed crystal."], "values": {"electronic_permittivity": 2.02, "static_permittivity": 6.9, "refractive_index": 1.42, "birefringence": 0, "lowest_optical_vibration_at_Γ_in_cm⁻¹": 134, "highest_vibration_at_Γ_without_the_longitudinal_shift_in_cm⁻¹": 476, "highest_vibration_at_Γ_with_the_longitudinal_shift_in_cm⁻¹": 677}, "structure": {"cell": {"a": 4.018}, "sites": [["Sc", "1a", 0, 0, 0], ["F", "3d", 0.5, 0, 0]], "relaxed_in": "HSE06+D3", "starting_structure": "a measured one from the Crystallography Open Database"}, "notes_on_the_results": {"notes": ["Electronic permittivity ε∞, with the ions held: 2.02. Well below the gap and above the vibrations, the mean gives a refractive index of 1.420.", "Born charges in e, as means over directions: Sc +3.81, F −1.27 (principal values −2.48, −0.66 and −0.66).", "Static permittivity, with the ions free and the cell held: 6.95. Of the 4.93 that the ions add to the mean, 3.19 comes from the vibration at 203 cm⁻¹ (kinetic energy 63% F and 37% Sc) and 1.73 from that at 476 cm⁻¹ (81% F and 19% Sc). The polar vibrations' mean frequency, weighted by what each adds and taken over inverse squares, is 241 cm⁻¹.", "Optical vibrations at Γ, without the longitudinal shift, in cm⁻¹: 134 (×3), 203* (×3), 476* (×3). Those marked * are infrared-active. The lowest one's kinetic energy is 100% F, and the highest one's 81% F and 19% Sc. With the field that a long polar wave brings, the highest frequency in any direction is 677 cm⁻¹, and that vibration's kinetic energy is 64% F and 36% Sc."]}, "run_times": {"this_calculation": ["Our DFT code, HSE06+D3 DFPT Γ-point phonons with their ground state (4 atoms, 128 k-points): 54 s on 16 vCPUs (Intel Xeon).", "Our DFT code, HSE06 single point (4 atoms, 54 k-points): 4 s on 16 vCPUs (AMD EPYC).", "Our DFT code, HSE06 DFPT permittivity and Born charges with their ground state (4 atoms, 54 k-points): 12 s on 16 vCPUs (Intel Xeon).", "Together these used 19 vCPU-minutes."]}}